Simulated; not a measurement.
{"formula": "CaFeNb2N4", "space_group": "Cmcm", "property": "orbital make-up of the electronic states", "method": {"name": "r²SCAN, with Löwdin's projections of the states", "program": "our DFT code", "known_error": "In our tests on 61 crystals, our DFT code and VASP agreed within 0.05 eV on a centre and 1 point on a share nine times in ten, but another choice of orbitals often changes a share by 10 to 60% of itself, and typically moves a centre by 0.1 eV, or by 0.3 for an early metal's d and 0.7 for a metal's p."}, "notes": ["Our DFT code projects the states on free atoms' orbitals, made orthogonal by Löwdin's method, and our own script averages over energy, so counts and shares are approximate.", "A shell's centre is the mean energy of the middle 80% of its filled states, over all its element's atoms, and its marks are the means around their 10% and 90% points. Its count includes its share of the bonds, so a formally empty shell has one too.", "What a shell has below the lowest energy that is counted, as in the 2s bands of N, O and F, is left out, so its count can be short.", "Energies are from the Fermi level, and states are counted down to −12 eV. A shell may have gaps between its marks, so its centre is a mean and needn't be a level. Weight in a distant band can pull a mark far out, and the centre too.", "Densities of states are of both spins, and are converged to about 5%, except beside narrow peaks and in dips. Those at the Fermi level are averaged over about 0.1 eV, so beside a steep edge they take in its tail.", "The rest of the states lies in shells that aren't named, such as most elements' outer s, or in no orbital, as between the atoms. Most metals' empty p shells aren't projected on, so their neighbours' counts and shares take in part of that weight.", "The empty d shell of Ca is projected on for the shares, and not for the counts.", "The d shell of Ca is wide enough to take in part of the neighbours' states, so its weight at the Fermi level can be too high.", "The remaining notes are on the crystal's structure and ground state.", "r²SCAN can give a metal moments that are too large, or that the real one lacks, and can choose the wrong order."], "caution": "The crystal's structure or ground state is in some doubt; see the notes after the results.", "values": {"filled_shells": {"Fe 3d": {"electrons_per_atom": 6.4, "centre_eV": -3.32, "lower_mark_eV": -6.2, "upper_mark_eV": -0.7}, "Nb 4d": {"electrons_per_atom": 3.3, "centre_eV": -4.45, "lower_mark_eV": -6.8, "upper_mark_eV": -0.9}, "N 2p": {"electrons_per_atom": 4.2, "centre_eV": -4.87, "lower_mark_eV": -6.7, "upper_mark_eV": -2.0}}, "states_at_the_fermi_level_per_eV_per_atom": 0.19, "mean_states_per_eV_per_atom_in_ranges_from_the_fermi_level": {"−1.5 to 0 eV": 0.32, "−0.3 to 0 eV": 0.31, "0 to 0.3 eV": 0.22, "0 to 1.5 eV": 0.41}, "shares_at_the_fermi_level_percent": {"Nb 4d": 39, "Fe 3d": 33, "N 2p": 22, "Ca 3d": 2, "the rest": 4}, "states_at_the_fermi_level_per_eV_per_atom_of_its_element": {"Ca 3d": 0.03, "Fe 3d": 0.5, "Nb 4d": 0.29, "N 2p": 0.083}}, "structure": {"cell": {"a": 3.125, "b": 10.7, "c": 10.813}, "sites": [["Ca", "4c", 0, 0.1066, 0.25], ["Fe", "4c", 0, 0.8405, 0.25], ["Nb", "8f", 0, 0.3694, 0.0481], ["N", "4a", 0, 0, 0], ["N", "4c", 0, 0.4405, 0.25], ["N", "8f", 0, 0.2717, 0.6115]], "relaxed_in": "r²SCAN", "starting_structure": "a calculated one from the Alexandria database"}, "ground_state": {"method": "r²SCAN", "program": "our DFT code", "energy_above_hull_meV_per_atom": 34, "magnetic_order": "antiferromagnetic"}, "notes_on_the_results": {"notes": ["Within 1.5 eV of the Fermi level the density of states, per eV and atom and averaged over about 0.1 eV, is highest (0.59) at the upper end of that range. Within 1.5 eV of the Fermi level it is lowest (0.18) at +0.05 eV.", "The remaining notes are on the crystal's structure and ground state.", "A non-collinear magnetic order, of which none was calculated, is likely to be lower.", "In its magnetic order, a distortion shifts atoms by up to 0.01 Å, which is averaged out in the structure that is given.", "The ground state's bands, in r²SCAN, touch or overlap only slightly, and that functional can close a real gap."]}, "run_times": {"this_property": ["Our DFT code, r²SCAN single point with density of states, 2 runs (32 atoms, 168 k-points, 864-point k-mesh for the density of states, spin-polarised): 5.0 to 5.2 min each on 16 vCPUs (AMD EPYC).", "Of these, the runs added for the analysis of the shells (methods run: r²SCAN) used 82 vCPU-minutes.", "Of these, the runs added for the analysis of the Fermi level (methods run: r²SCAN) used 81 vCPU-minutes.", "A calculation may also rest on runs that weren't added for it."]}}